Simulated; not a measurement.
{"material": "amorphous Y₀.₈Ti₀.₂O₁.₆ on GaN", "family": "amorphous insulators on GaN and silicon carbide", "design": {"channel": "GaN", "host": "Y", "guest": "Ti", "share": 0.2, "nitrogen": 0}, "what": "one cell of amorphous Y₀.₈Ti₀.₂O₁.₆", "formula": "Ti8Y32O64", "method": "Quenched from the melt with the learned potential PET-MAD, which also gave the vibrations, and relaxed with its cell in r²SCAN (our DFT code). The gap with vibrations is from one snapshot, so its difference from the gap at rest is noisy. A gap is at Γ. It passes over one filled level for every 20 anions, and up to as many empty ones that are spread over fewer than ten atoms. The optical permittivity is from r²SCAN in VASP.", "check_against_measurements": {"summary": "Barriers for holes were compared with 18 photoemission values from three groups, mostly of simple oxides on GaN. A change of insulator within one group's values was 0.63 eV off, against 1.03 eV for predicting no change, but among the metal oxides alone it was hardly better than predicting no change. Barriers for electrons failed the same check (1.6 eV off, no better than no change), and oxynitrides, the interface's own dipole and the other properties are unchecked.", "properties": {"barrier for holes": {"bar": "missed, with an error in a change of 0.63 eV, where 0.5 was allowed and predicting no change gives 1.03", "least_change_taken_as_resolved": "0.65 eV"}}, "failed": {"barrier for electrons": "an error in a change of 1.63 eV, against a bar of 0.50 and 1.60 for predicting no change"}}, "known_limit": "Against 12 measured cases on GaN and SiC, ten of this method's conduction edges were within about 0.8 eV, as often high as low. MgO's was about 3 eV too low, and that of an oxide of Al and Ti 1.5 eV too high. So a change in the barrier for electrons between insulators was no better than predicting none.", "caveats": ["By our own rule, a cell is partly crystallised if its cations' strongest Bragg peak is over half a perfect crystal's. Glassy ones have 0.15 to 0.4 of it, and some lie between.", "The hybrid's gaps of these glasses can miss those of real films by about 2 eV either way. Silica's is 9.9 eV against a measured 8.9 (Afanas'ev and Stesmans, 2000), and MgO's barriers on GaN are 2.3 eV for holes and 0.1 for electrons, against a measured 1.2 and 2.8 (Supardan and colleagues, 2019)."], "quench_ps": 14.1, "partly_crystallised": false, "density_g_cm3": 4.813, "optical_permittivity_zz": 4.059, "gap_ev": {"r2scan": 3.904, "hse06": 5.16, "dielectric_dependent_pbe0": 5.896, "dielectric_dependent_pbe0_with_vibrations": 5.469}, "cations": {"Ti": {"anions_around": 5.0, "median_bond_angstrom": 1.882}, "Y": {"anions_around": 6.75, "median_bond_angstrom": 2.307}}, "largest_force_left_ev_angstrom": 0.032, "structure_from_learned_potential": {"lattice_angstrom": [[11.354, 0.0, 0.0], [0.0, 11.354, 0.0], [0.0, 0.0, 11.354]], "sites_fractional": [["O", 0.6929, 0.8689, 0.597], ["Y", 0.1542, 0.5329, 0.3374], ["Y", 0.4022, 0.786, 0.2296], ["O", 0.1, 0.2154, 0.8836], ["Ti", 0.6181, 0.901, 0.4533], ["O", 0.4663, 0.0276, 0.7851], ["O", 0.1141, 0.5575, 0.9375], ["Ti", 0.6051, 0.9766, 0.1192], ["O", 0.9715, 0.4532, 0.341], ["O", 0.4861, 0.3906, 0.5823], ["Y", 0.1235, 0.8204, 0.1141], ["O", 0.2454, 0.9989, 0.4478], ["O", 0.8394, 0.3676, 0.1016], ["O", 0.0952, 0.6119, 0.1764], ["Y", 0.7874, 0.1836, 0.0642], ["Y", 0.4469, 0.4576, 0.7829], ["O", 0.2852, 0.4901, 0.4751], ["O", 0.6094, 0.4183, 0.2177], ["Y", 0.3483, 0.975, 0.6244], ["O", 0.6777, 0.2975, 0.9402], ["O", 0.541, 0.9753, 0.2786], ["Y", 0.8264, 0.1332, 0.5544], ["O", 0.7455, 0.5001, 0.4492], ["Y", 0.4765, 0.7005, 0.9681], ["O", 0.8688, 0.8235, 0.815], ["O", 0.796, 0.5772, 0.193], ["O", 0.1137, 0.7694, 0.8011], ["O", 0.7703, 0.1878, 0.2574], ["O", 0.1173, 0.3711, 0.0523], ["O", 0.0911, 0.5604, 0.6572], ["Y", 0.7899, 0.3043, 0.7727], ["Y", 0.1371, 0.8362, 0.4475], ["Y", 0.3954, 0.6487, 0.507], ["O", 0.9738, 0.112, 0.4292], ["O", 0.8145, 0.5992, 0.9363], ["O", 0.0141, 0.8916, 0.5897], ["O", 0.772, 0.7723, 0.383], ["Y", 0.9362, 0.4774, 0.5373], ["O", 0.9493, 0.4146, 0.8498], ["Y", 0.6948, 0.6382, 0.7714], ["Y", 0.6462, 0.6341, 0.31], ["O", 0.5168, 0.5346, 0.4082], ["O", 0.3119, 0.1709, 0.5964], ["O", 0.0127, 0.6734, 0.4428], ["O", 0.6853, 0.029, 0.9573], ["Y", 0.6773, 0.474, 0.0446], ["Ti", 0.6289, 0.1414, 0.3305], ["O", 0.5639, 0.6212, 0.6227], ["Y", 0.7928, 0.802, 0.9918], ["Y", 0.3506, 0.0624, 0.2996], ["Ti", 0.6152, 0.4833, 0.5556], ["O", 0.8714, 0.3094, 0.6004], ["Y", 0.1373, 0.1636, 0.0769], ["Y", 0.867, 0.7801, 0.5571], ["O", 0.4734, 0.2084, 0.3448], ["Y", 0.5132, 0.2035, 0.599], ["O", 0.6684, 0.159, 0.7032], ["O", 0.2767, 0.7919, 0.5971], ["Y", 0.7976, 0.3816, 0.295], ["Y", 0.9576, 0.5191, 0.0694], ["O", 0.6812, 0.4432, 0.7021], ["O", 0.5474, 0.674, 0.1477], ["O", 0.3545, 0.5152, 0.9578], ["O", 0.0267, 0.871, 0.2826], ["Y", 0.6901, 0.97, 0.7716], ["Y", 0.0261, 0.9527, 0.7818], ["O", 0.331, 0.139, 0.9774], ["O", 0.8569, 0.62, 0.659], ["Ti", 0.2034, 0.4572, 0.6195], ["O", 0.4512, 0.2732, 0.7911], ["O", 0.6314, 0.7878, 0.8735], ["Y", 0.5288, 0.1629, 0.9231], ["Ti", 0.0992, 0.3777, 0.8887], ["Y", 0.9785, 0.635, 0.8118], ["Ti", 0.2501, 0.7183, 0.7397], ["Y", 0.8974, 0.0192, 0.2777], ["Y", 0.4412, 0.3962, 0.3054], ["O", 0.7304, 0.0172, 0.404], ["O", 0.3244, 0.5787, 0.6882], ["O", 0.7523, 0.9189, 0.1535], ["O", 0.2087, 0.1885, 0.2726], ["Y", 0.2726, 0.191, 0.7883], ["O", 0.5205, 0.7759, 0.4014], ["O", 0.1269, 0.9621, 0.9852], ["Y", 0.1475, 0.1802, 0.4565], ["O", 0.6665, 0.2333, 0.458], ["O", 0.8736, 0.0668, 0.7355], ["O", 0.9483, 0.7451, 0.0765], ["O", 0.3583, 0.7842, 0.8316], ["Ti", 0.242, 0.5475, 0.0616], ["O", 0.9584, 0.1096, 0.1195], ["O", 0.2707, 0.7116, 0.3577], ["O", 0.1088, 0.3584, 0.5349], ["O", 0.2174, 0.0049, 0.7623], ["Y", 0.3156, 0.9513, 0.938], ["O", 0.5898, 0.138, 0.1303], ["O", 0.2256, 0.3819, 0.7694], ["Y", 0.9207, 0.7021, 0.2754], ["O", 0.2812, 0.9299, 0.1812], ["O", 0.5737, 0.5493, 0.8959], ["O", 0.5128, 0.008, 0.5141], ["O", 0.2923, 0.7088, 0.0748], ["O", 0.4833, 0.8949, 0.0495], ["O", 0.296, 0.4781, 0.2041]]}, "structure_after_r2scan": {"lattice_angstrom": [[11.533, -0.195, -0.093], [-0.195, 11.567, 0.108], [-0.093, 0.108, 11.002]], "sites_fractional": [["O", 0.6653, 0.8471, 0.6106], ["Y", 0.1583, 0.5243, 0.3428], ["Y", 0.41, 0.7992, 0.2287], ["O", 0.1028, 0.2056, 0.8781], ["Ti", 0.6078, 0.9079, 0.4656], ["O", 0.4809, 0.0453, 0.7725], ["O", 0.117, 0.5317, 0.9489], ["Ti", 0.6144, 0.9751, 0.1065], ["O", 0.9499, 0.4785, 0.3142], ["O", 0.4969, 0.3737, 0.5276], ["Y", 0.1279, 0.812, 0.1142], ["O", 0.2456, 0.0003, 0.4426], ["O", 0.8245, 0.3723, 0.1211], ["O", 0.1141, 0.6073, 0.1735], ["Y", 0.7906, 0.1929, 0.0689], ["Y", 0.441, 0.4724, 0.7849], ["O", 0.2917, 0.4978, 0.4857], ["O", 0.6108, 0.4234, 0.2284], ["Y", 0.3445, 0.9813, 0.6248], ["O", 0.678, 0.3057, 0.9409], ["O", 0.54, 0.9793, 0.2749], ["Y", 0.8236, 0.1409, 0.549], ["O", 0.7373, 0.5106, 0.4475], ["Y", 0.4806, 0.708, 0.9652], ["O", 0.8844, 0.8019, 0.8248], ["O", 0.7822, 0.6132, 0.1693], ["O", 0.1272, 0.7621, 0.8268], ["O", 0.776, 0.1774, 0.2663], ["O", 0.078, 0.3392, 0.0621], ["O", 0.0755, 0.5447, 0.6683], ["Y", 0.7793, 0.3289, 0.7667], ["Y", 0.1434, 0.8289, 0.4465], ["Y", 0.3923, 0.6597, 0.5081], ["O", 0.9754, 0.0992, 0.4353], ["O", 0.8131, 0.5807, 0.9257], ["O", 0.0399, 0.8679, 0.6035], ["O", 0.8015, 0.7704, 0.3941], ["Y", 0.932, 0.4997, 0.5311], ["O", 0.9431, 0.3982, 0.8561], ["Y", 0.6925, 0.6449, 0.7628], ["Y", 0.6538, 0.6534, 0.3097], ["O", 0.5148, 0.5578, 0.403], ["O", 0.3122, 0.173, 0.5923], ["O", 0.047, 0.653, 0.4384], ["O", 0.6835, 0.0435, 0.9574], ["Y", 0.6776, 0.4761, 0.0457], ["Ti", 0.621, 0.133, 0.3199], ["O", 0.5371, 0.6077, 0.6368], ["Y", 0.7961, 0.765, 0.0102], ["Y", 0.3467, 0.0686, 0.2903], ["Ti", 0.6029, 0.4903, 0.5427], ["O", 0.8683, 0.3231, 0.5882], ["Y", 0.1206, 0.1475, 0.0773], ["Y", 0.8612, 0.8174, 0.5868], ["O", 0.4769, 0.2074, 0.3266], ["Y", 0.5211, 0.2021, 0.6033], ["O", 0.6875, 0.1667, 0.7073], ["O", 0.2824, 0.7984, 0.5962], ["Y", 0.7785, 0.369, 0.3152], ["Y", 0.9632, 0.5009, 0.0896], ["O", 0.6661, 0.4503, 0.6953], ["O", 0.5437, 0.6899, 0.1506], ["O", 0.3573, 0.5338, 0.9532], ["O", 0.0288, 0.8631, 0.2796], ["Y", 0.6739, 0.9697, 0.7731], ["Y", 0.0337, 0.9366, 0.792], ["O", 0.3417, 0.1394, 0.9758], ["O", 0.8563, 0.6324, 0.6543], ["Ti", 0.1925, 0.4594, 0.6227], ["O", 0.4551, 0.287, 0.7835], ["O", 0.6437, 0.7908, 0.8785], ["Y", 0.5323, 0.1732, 0.9222], ["Ti", 0.0883, 0.3653, 0.8968], ["Y", 0.9795, 0.6316, 0.8209], ["Ti", 0.2564, 0.7289, 0.7465], ["Y", 0.8903, 0.0006, 0.2834], ["Y", 0.4445, 0.3998, 0.32], ["O", 0.73, 0.0069, 0.4154], ["O", 0.3079, 0.588, 0.6972], ["O", 0.7474, 0.9028, 0.1516], ["O", 0.2031, 0.1831, 0.2681], ["Y", 0.2754, 0.1957, 0.7885], ["O", 0.5252, 0.783, 0.4021], ["O", 0.1207, 0.9606, 0.9872], ["Y", 0.147, 0.1767, 0.4543], ["O", 0.667, 0.2258, 0.4522], ["O", 0.8558, 0.0002, 0.6882], ["O", 0.965, 0.7252, 0.0679], ["O", 0.3699, 0.8036, 0.8271], ["Ti", 0.2489, 0.5612, 0.0664], ["O", 0.9458, 0.0961, 0.1201], ["O", 0.2782, 0.7208, 0.3515], ["O", 0.1088, 0.3725, 0.5071], ["O", 0.2225, 0.0072, 0.7685], ["Y", 0.3141, 0.9549, 0.9495], ["O", 0.6019, 0.1383, 0.1325], ["O", 0.2214, 0.3783, 0.7676], ["Y", 0.9308, 0.6897, 0.2831], ["O", 0.2865, 0.9368, 0.1664], ["O", 0.5735, 0.5579, 0.8973], ["O", 0.5109, 0.0167, 0.5173], ["O", 0.2986, 0.7192, 0.0703], ["O", 0.4873, 0.9012, 0.0418], ["O", 0.3005, 0.4776, 0.2041]]}, "run_times": ["r²SCAN and HSE06 on the channel's crystal in our DFT code (4 atoms): 11 s on 16 vCPUs (Intel Xeon).", "melt, quench and vibrations of the glass with PET-MAD, 6 runs (104 atoms): 2,164 to 2,673 s each on 4 vCPUs (AMD EPYC).", "r²SCAN relaxation of the glass in our DFT code, 6 runs (104 atoms): 203 to 1,506 s each on 16 vCPUs (AMD EPYC, Intel Xeon).", "levels of the glass in our DFT code, once with HSE06 and twice with dielectric-dependent PBE0, 6 runs (104 atoms): 273 to 730 s each on 16 vCPUs (AMD EPYC, Intel Xeon).", "melt and quench of the insulator on the channel with PET-MAD, 10 runs (281 atoms): 1,304 to 1,877 s each on 16 vCPUs (AMD EPYC).", "r²SCAN relaxation of the stack in our DFT code, 10 runs (371 atoms): 334 to 1,432 s each on 16 vCPUs (AMD EPYC, Intel Xeon)."]}